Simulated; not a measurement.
{"formula": "Tl2Cd2(SO4)3", "space_group": "P2_13", "property": "the elastic constants, and the bulk, shear and Young's moduli", "method": {"name": "small strains, starting from the crystal as relaxed in PBE", "program": "our DFT code", "run_in": "PBE", "as_run": ["Our DFT code strained the relaxed crystal, in PBE."], "in_general": "The cell is strained slightly along each independent direction, its atoms are relaxed, and the elastic constants are read from the stresses, in the ground state's own method and magnetic order. The moduli are Hill's means for a dense polycrystal at 0 K. They say how a perfect crystal gives at first, and nothing of when it yields or breaks. Our DFT code, VASP or ABINIT gives the forces and stresses, and our own scripts fit the constants to them. Outside our DFT code they also relax the atoms, and they correct VASP's stress for its cutoff."}, "notes": ["Our DFT code strained the relaxed crystal, in PBE."], "caution": "Some of these results are doubtful; see the notes after them.", "values": {"bulk_modulus_in_GPa": null, "shear_modulus_in_GPa": null, "Young's_modulus_in_GPa": null}, "structure": {"cell": {"a": 10.605}, "sites": [["Tl", "4a", 0.0531, 0.0531, 0.0531], ["Tl", "4a", 0.816, 0.816, 0.816], ["Cd", "4a", 0.3301, 0.3301, 0.3301], ["Cd", "4a", 0.5866, 0.5866, 0.5866], ["S", "12b", 0.0142, 0.2255, 0.375], ["O", "12b", -0.0083, 0.5937, 0.1775], ["O", "12b", 0.0137, 0.0711, 0.7376], ["O", "12b", 0.0296, 0.8156, 0.2233], ["O", "12b", 0.0841, 0.854, 0.7557]], "relaxed_in": "PBE", "starting_structure": "a measured one from the Crystallography Open Database"}, "notes_on_the_results": {"notes": ["Stiffness: a strain of about 1% moves atoms by up to 0.52 Å, too far for the stresses to be taken as linear in it, so there are no reliable elastic constants. The crystal is very soft along that motion, or unstable. Atoms of the site O4 move furthest, one of them roughly along [101], under the strain ε₂ = −1%, ε₅ = +1.5%.", "A linear fit to the stresses all the same gives, in GPa, C₁₁ = 55.8, C₁₂ = 31.6, C₄₄ = 15.3 (atoms relaxed under strains of about 1%). Hill's mean of those gives a bulk modulus of 39.7 GPa and a shear modulus of 13.9 GPa. These numbers may be far off, and don't count as results."]}, "run_times": {"this_calculation": ["Our DFT code, PBE relaxation in a fixed cell for the elastic constants (76 atoms, 3×3×3 k-mesh, 26 steps): 19 min on 16 vCPUs (AMD EPYC).", "Our DFT code, PBE relaxation in a fixed cell for the elastic constants, unconverged (76 atoms, 3×3×3 k-mesh, 30 steps): 28 min on 16 vCPUs (AMD EPYC).", "Our DFT code, PBE single point for the elastic constants (76 atoms, 3×3×3 k-mesh): 34 s on 16 vCPUs (AMD EPYC).", "Together these used 13 vCPU-hours."]}}